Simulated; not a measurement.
{"formula": "KPb2Cl5", "space_group": "P2_1/c", "property": "the optical frequencies, with the atoms that move in each", "method": {"name": "lattice dynamics at Γ, starting from the crystal as relaxed in optB86b-vdW", "program": "VASP 6.6.1", "run_in": "optB86b-vdW", "as_run": ["VASP calculated the vibrations at Γ from displacements in optB86b-vdW, for the relaxed crystal."], "in_general": "The harmonic frequencies at the zone centre of the primitive cell are calculated in the ground state's own method and magnetic order, for a metal or an insulator. They leave out the longitudinal shift, anharmonicity and the rest of the zone, so they can't show that a crystal is stable. Against 15 or more crystals' measurements, r²SCAN's and HSE06's highest frequency was typically 2 or 3% off, more if soft. Our DFT code gives the force constants, or VASP the forces on displaced atoms, from which our own scripts take them. The scripts impose the crystal's symmetry and the acoustic sum rule, and find the modes."}, "notes": ["VASP calculated the vibrations at Γ from displacements in optB86b-vdW, for the relaxed crystal."], "values": {"lowest_optical_vibration_at_Γ_in_cm⁻¹": 30, "highest_vibration_at_Γ_without_the_longitudinal_shift_in_cm⁻¹": 215}, "structure": {"cell": {"a": 8.827, "b": 7.892, "c": 12.455, "beta": 90.03}, "sites": [["K", "4e", 0.0086, 0.0519, 0.3301], ["Pb", "4e", 0.2452, 0.5689, 0.4933], ["Pb", "4e", 0.5057, 0.0152, 0.3244], ["Cl", "4e", 0.0419, 0.1796, 0.0846], ["Cl", "4e", 0.2636, 0.6888, 0.7216], ["Cl", "4e", 0.2711, 0.1572, 0.8113], ["Cl", "4e", 0.2749, 0.5391, 0.9986], ["Cl", "4e", 0.4577, 0.1673, 0.0981]], "relaxed_in": "optB86b-vdW", "starting_structure": "a measured one from the Crystallography Open Database"}, "notes_on_the_results": {"notes": ["Optical vibrations at Γ in cm⁻¹, each with the element that has the largest share of its kinetic energy: 30 (93% Pb), 34 (83% Pb), 35 (85% Pb), 37 (93% Pb), 38 (94% Pb), 39 (85% Pb), 40 (88% Pb), 40 (59% Pb), 43 (91% Pb), 46 (80% Pb), 46 (51% Pb), 46 (81% Pb), 50 (74% Pb), 51 (83% Pb), 56 (49% Cl), 57 (73% Pb), 57 (65% Pb), 58 (73% Pb), 62 (74% Pb), 65 (49% Cl), 67 (76% Pb), 67 (55% Pb), 75 (41% Cl), 75 (61% Cl), 76 (35% Pb), 76 (70% Cl), 77 (39% K), 80 (66% Cl), 81 (42% K), 83 (83% Cl), 84 (63% Cl), 88 (54% Pb), 92 (83% Cl), 92 (64% Cl), 93 (57% K), 94 (62% K), 99 (49% K), 103 (75% Cl), 103 (69% Cl), 105 (58% Cl), 106 (65% Cl), 110 (51% K), 111 (55% Cl), 112 (52% K), 112 (79% Cl), 112 (56% Cl), 112 (86% Cl), 115 (75% Cl), 116 (68% Cl), 118 (75% Cl), 120 (66% K), 121 (86% Cl), 125 (84% Cl), 126 (52% K), 127 (96% Cl), 128 (85% Cl), 130 (86% Cl), 131 (75% Cl), 134 (93% Cl), 134 (95% Cl), 135 (74% Cl), 137 (94% Cl), 139 (95% Cl), 141 (91% Cl), 141 (96% Cl), 144 (91% Cl), 146 (94% Cl), 147 (96% Cl), 152 (95% Cl), 152 (92% Cl), 156 (97% Cl), 156 (94% Cl), 157 (96% Cl), 158 (86% Cl), 160 (97% Cl), 161 (95% Cl), 164 (94% Cl), 165 (97% Cl), 166 (96% Cl), 166 (95% Cl), 173 (95% Cl), 173 (93% Cl), 176 (94% Cl), 178 (95% Cl), 189 (94% Cl), 195 (94% Cl), 195 (96% Cl), 196 (98% Cl), 202 (96% Cl), 207 (97% Cl), 210 (92% Cl), 212 (97% Cl), 215 (99% Cl). In a polar crystal these are the transverse frequencies.", "Each element's frequency in cm⁻¹, if one of its atoms moved in every primitive cell, all in step, with the other atoms held, as a root mean square over sites and directions: K 102, Pb 68 and Cl 142. The root mean square of all the frequencies at Γ, with the three acoustic ones as zero, is 122 cm⁻¹."]}, "run_times": {"this_calculation": ["VASP, optB86b-vdW forces in one displaced cell for Γ phonons, 48 runs (32 atoms, 18 k-points): 6.5 to 20 min each on 16 vCPUs, summing to 8.5 h."]}}